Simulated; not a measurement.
{"material": "amorphous SiO₂/largely crystalline HfO₂ with an oxide layer of 50% B and 50% Y", "family": "dipole layers between amorphous silica and largely crystalline hafnia", "design": {"dopant": "B", "codopant": "Y", "share": 50}, "added_cations_1e14_per_cm2": {"B": 3.63, "Y": 3.63}, "method": "Learned potentials made this structure. NEP89 quenched the two films, and PET-MAD relaxed them, and then, with every mass set to 25 u, melted the middle of the stack at 5000 K, held it at 3200 K for 4.5 ps, cooled it to 1400 K in 9 ps and then to 100 K, and relaxed it. r²SCAN at 500 eV (PAW, Γ point, dipole correction) then relaxed it for up to 12 steps, towards 0.12 eV/Å. Atoms tagged 0 stayed where the potentials put them, and those tagged 2 moved as one body. The undoped stacks' and crystalline oxides' values were calculated beforehand in the DFT code, with the same PAW files. A threshold shift is the vacuum step of a blank, which is the same stack with a layer of HfO₂, less this stack's.", "check_against_measurements": "This method missed its check: for six elements, differences between mean shifts were 0.32 V off, where 0.25 was allowed and predicting no change gives 0.44. That supports a large change's direction, and not its size. The other quantities are unchecked. No measured shift was compared for B. Measured with Y alone, in other stacks: −0.14 V for 0.1 nm of its oxide, and −0.22 V for 0.7 nm (Zheng et al., IEEE Transactions on Electron Devices, 2022).", "limits": "There is no silicon channel, gate metal or fixed charge, and the layer was put at the interface by hand. The potentials have no explicit long-range electrostatics. PET-MAD's energies favour large dipoles more than r²SCAN's do, so it probably exaggerates differences between layers. The slab's free faces can set its gap. The melt's height is fixed by an assumed volume for each oxide, which the added thickness mostly repeats.", "note": "This is one small glass. Its step scatters from glass to glass by 0.6 to 1.2 V, depending on the layer, so only the mean of many is a prediction. A state's shares are as the DFT code divides it among the atoms, and another division would give other shares.", "zero_of_the_shifts": "The blank only adds HfO₂ to HfO₂, which should shift nothing, yet its vacuum step lies 0.26 ± 0.05 V from that of the stack with no layer, for an unknown cause. So the zero of these shifts is unsure by about that much, and those from the blank were mostly more negative than the measured ones. This layer's mean shift is negative from the blank and positive from the stack with no layer, so the calculation doesn't show which way it moves a threshold.", "threshold_shift_of_all_cells_V": {"mean": -0.194, "standard_error": 0.08, "cells": 128, "mean_from_the_stack_with_no_layer": 0.071}, "r2SCAN": {"vacuum_step_hafnia_less_silica_eV": -0.44, "slab_gap_eV": 4.105, "highest_filled_state_shares": {"Si": 0.0, "O": 0.92, "Hf": 0.01, "Y": 0.05, "B": 0.02}, "lowest_empty_state_shares": {"Si": 0.01, "O": 0.44, "Hf": 0.53, "Y": 0.02, "B": 0.0}, "threshold_shift_V": -1.581, "largest_force_left_eV_per_angstrom": 0.066, "dopants": {"B": {"effective_coordination_number": 2.95, "oxygen_bond_angstrom": 1.374, "share_of_its_oxygens_on_Si": 0.18, "share_of_its_oxygens_on_Hf": 0.55}, "Y": {"effective_coordination_number": 4.96, "oxygen_bond_angstrom": 2.249, "share_of_its_oxygens_on_Si": 0.0, "share_of_its_oxygens_on_Hf": 0.8}}, "Si_O_Si_bridges": 47, "oxygens_on_one_Si": 2, "O_O_bonds": 0}, "structure_from_the_learned_potentials": {"cell_angstrom": [10.5, 10.5, 29.0], "elements": "Si O O Si O O Si O O O O O O O O O O O Si Si O Si O O O O Si Si O O Si O O Si Si O Si O Si Si O O O O Si Si O O O O O O O Si Si O O O Si Si Si O O Si O O O Si O O O Si O Hf Hf O Hf O O O Hf O O Hf O O O O O O Hf Hf Hf O O O O Hf O Hf Hf O O Hf Hf O O Hf O Hf Hf O Hf O Hf O Hf O O O O O Hf O O Hf O O O Hf O O O O O O O O O O O Hf O Hf Y O O O B Y O O B O Y B B O Y O O O O O", "tags": "11011001011100100110111101100100010001010000011110010010001101101000101011122212211221222112121122221112122112222112111122112212112121122122111211111111111111111111", "positions_angstrom": [[4.067, 9.876, 11.534], [3.562, 6.778, 9.761], [6.627, 9.704, 5.442], [9.335, 2.053, 11.836], [7.804, 5.888, 12.364], [6.718, 4.893, 7.636], [4.509, 2.993, 8.349], [5.89, 2.907, 9.187], [7.6, 8.615, 7.734], [0.092, 1.072, 12.298], [5.278, 5.978, 11.589], [6.988, 9.88, 10.13], [5.556, 5.339, 5.298], [1.045, 4.351, 5.959], [4.054, 9.834, 9.92], [8.348, 3.036, 8.299], [1.243, 9.675, 5.573], [7.377, 4.732, 10.221], [1.066, 5.996, 11.238], [0.204, 8.68, 6.349], [4.086, 8.304, 11.96], [6.994, 10.365, 11.691], [2.707, 0.096, 12.08], [0.813, 7.272, 10.243], [4.457, 6.346, 7.418], [9.109, 3.414, 12.712], [3.887, 6.81, 11.346], [7.862, 9.688, 6.519], [9.864, 2.401, 6.262], [1.124, 4.606, 10.411], [4.021, 10.445, 8.458], [7.293, 3.114, 5.851], [2.915, 6.08, 5.325], [0.791, 3.107, 9.898], [3.371, 5.82, 8.481], [4.822, 3.277, 6.769], [7.117, 3.914, 8.879], [7.957, 1.186, 11.824], [1.555, 5.878, 6.215], [6.834, 6.012, 11.064], [3.652, 4.265, 8.898], [3.831, 10.454, 5.338], [1.917, 5.953, 7.796], [3.85, 1.557, 8.548], [6.113, 4.17, 6.297], [1.353, 0.623, 11.329], [6.941, 7.273, 10.048], [10.416, 5.787, 12.37], [5.406, 0.15, 12.051], [1.891, 1.73, 6.191], [5.171, 9.845, 7.477], [1.782, 1.976, 10.527], [8.015, 0.734, 7.007], [0.844, 2.901, 6.695], [9.082, 5.035, 12.934], [9.223, 9.119, 5.841], [2.683, 10.059, 7.623], [0.941, 3.118, 8.309], [0.222, 8.652, 9.57], [7.64, 8.584, 9.383], [2.395, 0.167, 6.136], [2.506, 6.22, 12.017], [9.042, 9.268, 14.442], [8.362, 2.306, 6.828], [0.88, 9.929, 10.33], [4.749, 7.971, 5.419], [0.517, 7.113, 5.958], [4.431, 6.442, 5.804], [9.158, 8.57, 9.908], [0.293, 8.938, 7.956], [9.811, 2.63, 10.391], [5.069, 9.499, 5.878], [0.41, 7.699, 15.915], [6.56, 2.295, 19.674], [9.064, 0.547, 18.36], [3.78, 9.207, 21.882], [4.897, 7.458, 22.171], [6.262, 0.455, 23.643], [2.501, 7.435, 19.908], [3.778, 5.712, 21.883], [4.895, 0.457, 22.168], [5.415, 6.029, 17.87], [2.415, 4.018, 19.591], [7.561, 9.201, 23.272], [3.78, 2.209, 21.881], [10.436, 7.552, 19.843], [9.03, 5.704, 21.883], [6.306, 2.201, 21.685], [8.705, 0.451, 23.694], [10.428, 5.487, 18.054], [3.759, 0.349, 18.41], [2.312, 9.205, 23.276], [1.388, 5.7, 19.496], [3.456, 3.959, 23.695], [4.368, 7.823, 16.192], [2.354, 0.484, 19.889], [8.705, 3.95, 23.692], [4.895, 3.96, 22.169], [8.71, 7.453, 23.7], [7.557, 2.2, 23.269], [0.084, 9.653, 15.675], [9.564, 1.013, 16.131], [7.792, 2.184, 18.086], [2.309, 2.208, 23.271], [3.918, 7.49, 18.399], [1.013, 3.958, 23.645], [9.032, 9.201, 21.882], [1.224, 9.196, 19.572], [5.221, 7.422, 20.083], [10.149, 7.453, 22.174], [10.145, 3.952, 22.169], [1.06, 9.196, 21.691], [7.56, 5.702, 23.272], [10.294, 0.29, 20.028], [6.788, 9.017, 19.563], [3.461, 7.46, 23.702], [1.424, 2.337, 19.578], [7.784, 9.421, 17.658], [1.806, 10.385, 15.164], [10.453, 9.507, 17.788], [6.308, 9.199, 21.688], [6.268, 7.453, 23.645], [2.671, 1.631, 15.73], [2.503, 6.217, 17.682], [6.263, 3.956, 23.643], [2.309, 5.708, 23.275], [2.588, 1.892, 17.735], [1.056, 2.201, 21.687], [5.277, 3.889, 20.018], [9.234, 3.865, 18.341], [6.308, 5.703, 21.687], [5.236, 9.234, 18.313], [1.058, 5.702, 21.689], [10.397, 3.926, 20.08], [9.258, 3.426, 16.136], [3.456, 0.459, 23.693], [9.029, 2.2, 21.879], [7.637, 0.355, 19.855], [1.018, 7.452, 23.65], [1.014, 0.457, 23.644], [4.417, 0.576, 16.435], [6.348, 5.646, 19.585], [5.076, 0.895, 19.836], [10.146, 0.452, 22.169], [2.431, 6.822, 15.669], [3.858, 5.373, 14.91], [3.662, 2.977, 14.72], [5.795, 4.098, 14.994], [10.106, 2.264, 15.884], [5.942, 6.101, 15.705], [2.672, 9.17, 18.067], [6.956, 8.13, 14.795], [8.792, 4.68, 15.751], [8.99, 5.247, 14.534], [9.401, 7.394, 17.8], [4.446, 4.095, 14.838], [7.856, 8.824, 13.986], [7.746, 4.192, 19.614], [5.879, 9.488, 16.235], [7.704, 7.24, 19.292], [8.145, 5.38, 16.743], [10.405, 2.205, 18.244], [7.448, 9.18, 12.69], [0.845, 2.51, 15.473]]}, "structure_after_r2SCAN": {"cell_angstrom": [10.5, 10.5, 29.0], "elements": "Si O O Si O O Si O O O O O O O O O O O Si Si O Si O O O O Si Si O O Si O O Si Si O Si O Si Si O O O O Si Si O O O O O O O Si Si O O O Si Si Si O O Si O O O Si O O O Si O Hf Hf O Hf O O O Hf O O Hf O O O O O O Hf Hf Hf O O O O Hf O Hf Hf O O Hf Hf O O Hf O Hf Hf O Hf O Hf O Hf O O O O O Hf O O Hf O O O Hf O O O O O O O O O O O Hf O Hf Y O O O B Y O O B O Y B B O Y O O O O O", "tags": "11011001011100100110111101100100010001010000011110010010001101101000101011122212211221222112121122221112122112222112111122112212112121122122111211111111111111111111", "positions_angstrom": [[4.085, 9.91, 11.514], [3.568, 6.791, 9.751], [6.627, 9.704, 5.442], [9.336, 2.21, 11.838], [7.802, 6.009, 12.279], [6.718, 4.893, 7.636], [4.509, 2.993, 8.349], [5.892, 2.907, 9.184], [7.6, 8.615, 7.734], [0.08, 1.19, 12.268], [5.268, 5.993, 11.554], [7.044, 9.978, 10.064], [5.556, 5.339, 5.298], [1.045, 4.351, 5.959], [4.071, 9.817, 9.904], [8.348, 3.036, 8.299], [1.243, 9.675, 5.573], [7.365, 4.782, 10.186], [1.109, 6.072, 11.184], [0.204, 8.68, 6.349], [4.114, 8.341, 11.96], [7.043, 10.508, 11.611], [2.703, 0.123, 12.02], [0.884, 7.364, 10.213], [4.457, 6.346, 7.418], [9.098, 3.55, 12.755], [3.895, 6.846, 11.34], [7.862, 9.688, 6.519], [9.864, 2.401, 6.262], [1.233, 4.702, 10.332], [4.021, 10.445, 8.458], [7.293, 3.114, 5.851], [2.915, 6.08, 5.325], [0.835, 3.198, 9.898], [3.371, 5.82, 8.481], [4.822, 3.277, 6.769], [7.117, 3.914, 8.879], [7.932, 1.385, 11.726], [1.555, 5.878, 6.215], [6.809, 6.065, 11.014], [3.652, 4.265, 8.898], [3.831, 10.454, 5.338], [1.917, 5.953, 7.796], [3.85, 1.557, 8.548], [6.113, 4.17, 6.297], [1.34, 0.698, 11.312], [6.877, 7.346, 10.023], [10.404, 5.861, 12.225], [5.437, 0.193, 11.992], [1.891, 1.73, 6.191], [5.171, 9.845, 7.477], [1.799, 2.049, 10.528], [8.015, 0.734, 7.007], [0.844, 2.901, 6.695], [9.079, 5.186, 12.867], [9.223, 9.119, 5.841], [2.683, 10.059, 7.623], [0.941, 3.118, 8.309], [0.216, 8.707, 9.572], [7.641, 8.624, 9.378], [2.395, 0.167, 6.136], [2.511, 6.29, 12.014], [9.227, 9.75, 14.343], [8.362, 2.306, 6.828], [0.815, 10.028, 10.306], [4.749, 7.971, 5.419], [0.517, 7.113, 5.958], [4.431, 6.442, 5.804], [9.157, 8.546, 9.903], [0.293, 8.938, 7.956], [9.842, 2.827, 10.42], [5.069, 9.499, 5.878], [0.687, 8.242, 15.746], [6.826, 2.882, 19.522], [9.336, 1.114, 18.217], [4.072, 9.796, 21.722], [5.189, 8.048, 22.011], [6.554, 1.045, 23.484], [2.779, 8.006, 19.764], [4.07, 6.302, 21.723], [5.187, 1.047, 22.009], [5.672, 6.587, 17.741], [2.698, 4.585, 19.425], [7.853, 9.79, 23.112], [4.072, 2.799, 21.721], [10.713, 8.132, 19.683], [9.322, 6.294, 21.723], [6.598, 2.791, 21.525], [8.997, 1.041, 23.534], [10.694, 6.063, 17.895], [4.019, 0.911, 18.235], [2.604, 9.795, 23.116], [1.662, 6.263, 19.342], [3.748, 4.549, 23.535], [4.618, 8.35, 16.048], [2.645, 1.053, 19.727], [8.997, 4.539, 23.533], [5.186, 4.55, 22.009], [9.002, 8.043, 23.54], [7.849, 2.79, 23.11], [0.33, 10.184, 15.521], [9.838, 1.543, 15.985], [8.078, 2.762, 17.951], [2.601, 2.797, 23.111], [4.183, 8.054, 18.261], [1.305, 4.548, 23.485], [9.323, 9.79, 21.722], [1.499, 9.771, 19.415], [5.504, 8.009, 19.925], [10.441, 8.042, 22.014], [10.437, 4.542, 22.01], [1.352, 9.786, 21.532], [7.852, 6.292, 23.112], [10.586, 0.872, 19.864], [7.052, 9.604, 19.404], [3.753, 8.05, 23.542], [1.709, 2.905, 19.411], [8.043, 9.995, 17.518], [2.032, 10.93, 14.977], [10.718, 10.059, 17.623], [6.6, 9.789, 21.528], [6.56, 8.043, 23.485], [2.925, 2.158, 15.547], [2.772, 6.766, 17.55], [6.555, 4.546, 23.483], [2.601, 6.298, 23.115], [2.836, 2.437, 17.543], [1.348, 2.791, 21.527], [5.559, 4.48, 19.862], [9.512, 4.437, 18.218], [6.599, 6.293, 21.527], [5.492, 9.8, 18.151], [1.35, 6.291, 21.529], [10.697, 4.512, 19.919], [9.536, 3.934, 16.038], [3.747, 1.049, 23.534], [9.321, 2.79, 21.719], [7.92, 0.932, 19.712], [1.31, 8.042, 23.49], [1.306, 1.047, 23.484], [4.653, 1.086, 16.24], [6.641, 6.228, 19.446], [5.355, 1.474, 19.645], [10.437, 1.042, 22.01], [2.693, 7.336, 15.536], [4.092, 5.861, 14.764], [3.923, 3.468, 14.497], [6.044, 4.597, 14.816], [10.383, 2.793, 15.75], [6.169, 6.581, 15.601], [2.935, 9.732, 17.907], [7.222, 8.51, 14.775], [8.966, 5.131, 15.668], [9.034, 5.626, 14.412], [9.658, 7.96, 17.667], [4.697, 4.59, 14.654], [8.083, 9.186, 13.925], [8.031, 4.768, 19.491], [6.126, 10.008, 16.088], [7.977, 7.827, 19.138], [8.364, 5.85, 16.666], [10.681, 2.772, 18.089], [7.634, 9.396, 12.607], [1.1, 3.049, 15.278]]}, "run_times": ["melt and quench of 2 cells with the learned potential PET-MAD, 64 runs (164 atoms): 2,114 to 5,485 s each on 4 vCPUs (AMD EPYC, Intel Xeon).", "r²SCAN relaxation, 128 runs (164 atoms): 118 to 1,173 s each on 16 vCPUs (AMD EPYC, Intel Xeon).", "HSE06 single point, 4 runs (164 atoms): 602 to 1,145 s each on 16 vCPUs (Intel Xeon)."]}